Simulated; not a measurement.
{"formula": "HoWB4", "space_group": "Pbam", "property": "electric field gradients and quadrupole couplings", "method": {"name": "r²SCAN", "program": "our DFT code", "known_error": "In our tests on 74 crystals, 83 quadrupole couplings of various elements lay typically 10% from the measured ones, and within 25% four times in five, though small ones can be far off."}, "notes": ["The gradients are for atoms at rest. Vzz is the tensor's principal value of largest size. A coupling is the size of eQVzz/h, for the isotope's tabulated quadrupole moment Q (Stone, IAEA, INDC(NDS)-0833, 2021). A site's number counts its element's sites in the structure's order.", "Spin–orbit coupling is left out, which can move the gradients at and beside W. In our tests it moved some heavy elements' by next to nothing, and Bi's in Bi₂Se₃ by over half.", "We haven't compared a gradient at W with measurement, so the known error doesn't cover it.", "Any hyperfine field from the 4f moments of Ho is left out.", "The remaining notes are on the crystal's structure and ground state.", "Ho is calculated as trivalent, with its 4f electrons held in the core, so their moment and levels are left out. Its PAW file is pslibrary's, regenerated with an added f projector that was set by agreement with VASP.", "In an intermetallic compound, boride, carbide or silicide of a transition metal, the gap in r²SCAN can be too wide as well as too narrow.", "The ground state's values with spin–orbit coupling are our DFT code's without it, plus the changes that VASP finds in r²SCAN, since our DFT code can't add it with our PAW files that hold 4f electrons in the core."], "structure": {"cell": {"a": 6.009, "b": 11.61, "c": 3.608}, "sites": [["Ho", "4g", 0.1275, 0.1493, 0], ["W", "4g", 0.1303, 0.4159, 0], ["B", "4h", 0.0236, 0.6935, 0.5], ["B", "4h", 0.114, 0.5475, 0.5], ["B", "4h", 0.1335, 0.9681, 0.5], ["B", "4h", 0.213, 0.8136, 0.5]], "relaxed_in": "r²SCAN", "starting_structure": "a calculated one from the Materials Project"}, "values": {"sites": {"Ho": {"Vzz_1e21_V_per_m2": null}, "W": {"Vzz_1e21_V_per_m2": -9.78, "asymmetry": 0.03}, "B1": {"Vzz_1e21_V_per_m2": -0.7, "asymmetry": 0.26, "Vzz_axis": "at 43° to its shortest bond (to B)", "isotope": "11B", "quadrupole_coupling_size_MHz": 0.69, "highest_NQR_line_MHz": 0.349}, "B2": {"Vzz_1e21_V_per_m2": -0.27, "asymmetry": 0.57, "Vzz_axis": "towards a neighbouring B", "isotope": "11B", "quadrupole_coupling_size_MHz": 0.262, "highest_NQR_line_MHz": 0.138}, "B3": {"Vzz_1e21_V_per_m2": -0.74, "asymmetry": 0.12, "Vzz_axis": "towards a neighbouring B", "isotope": "11B", "quadrupole_coupling_size_MHz": 0.724, "highest_NQR_line_MHz": 0.363}, "B4": {"Vzz_1e21_V_per_m2": 0.8, "asymmetry": 0.51, "Vzz_axis": "at 89° to its shortest bond (to B)", "isotope": "11B", "quadrupole_coupling_size_MHz": 0.785, "highest_NQR_line_MHz": 0.409}}}, "ground_state": {"method": "r²SCAN", "program": "our DFT code", "energy_above_hull_meV_per_atom": 0, "magnetic_order_without_4f_moments": "none"}, "notes_on_the_results": {"notes": ["In 10²¹ V/m², Vzz comes out as −8.76 (asymmetry 0.53) at Ho. That isn't given as a value, since the 4f electrons are frozen as a round shell, which leaves out their own gradient.", "By Löwdin's projections, B1's p orbital along the axis of Vzz holds 0.89 electrons, and the two across it 0.85 each on average; B3's p orbital along the axis of Vzz holds 0.89 electrons, and the two across it 0.85 each on average; B4's p orbital along the axis of Vzz holds 0.77 electrons, and the two across it 0.91 each on average. These counts move charge from anions to cations, so they compare only between sites with like neighbours, and to about 0.03 electron. In our tests an imbalance of under 0.2 electron followed the gradient poorly."]}, "run_times": {"this_property": ["Our DFT code, r²SCAN single point with electric field gradients (24 atoms, 162 k-points): 15 s on 4 vCPUs (AMD EPYC).", "Our DFT code, r²SCAN single point (24 atoms, 162 k-points): 27 s on 4 vCPUs (AMD EPYC).", "Together these used 2.8 vCPU-minutes."]}}